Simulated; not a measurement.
{"formula": "LaScNi2Si2", "space_group": "P-3m1", "property": "relaxed structure and formation energy", "method": {"name": "r²SCAN", "program": "dft", "known_error": "On alloys and other crystals with few anions or none in our tests, it missed measured formation enthalpies by 0.05 eV per atom and volumes by 1.5% on average. Its competing phases and elements may have used one too. Put on one zero, their energies agreed within 0.13 meV per atom in nine of ten, but about one magnetic run in fifty ended in another state."}, "notes": ["A learned potential took the relaxation's first steps, and DFT finished it. No distortion of lower symmetry was looked for, except any that an order of spins or orbitals brings, so the crystal may be unstable against one.", "The hull is built from a list of measured and predicted phases of these elements, in the same method. Most of those were relaxed by a learned potential and then loosely by DFT, which in a few left the potential's cell as it was.", "In our tests the cohesive energies of 22 transition metals missed by 0.4 eV per atom on average, and a compound carries its elements' errors in proportion.", "The states at the Fermi level are averaged over about 0.1 eV.", "Our list of phases has no other structure of this formula, so none was compared."], "values": {"formation_energy_eV_per_atom": -0.839, "energy_above_hull_meV_per_atom": 0, "cohesive_energy_eV_per_atom": 5.27, "band_gap_eV": 0.0, "states_at_fermi_level_per_eV_per_atom": 0.41, "unenhanced_sommerfeld_coefficient_mJ_per_K2_per_mol_of_atoms": 0.96, "density_g_per_cm3": 5.64, "volume_Å3_per_atom": 17.54, "magnetic_order": "none", "dimensions_of_bonding": 3, "is_polar": false, "nearest_neighbours_Å": {"Ni–Si": 2.4, "Sc–Ni": 2.69, "La–Si": 3.2}, "neighbours": {"La": "6 Si at 3.20 Å, 6 Ni at 3.33 Å and 2 Sc at 3.54 Å", "Sc": "6 Ni at 2.69 Å, 6 Si at 2.78 Å and 2 La at 3.54 Å", "Ni": "4 Si (3 at 2.40 and 1 at 2.64 Å), 3 Sc at 2.69 Å and 3 La at 3.33 Å", "Si": "4 Ni (3 at 2.40 and 1 at 2.64 Å), 3 Sc at 2.78 Å and 3 La at 3.20 Å"}, "shortest_distances_of_other_pairs_Å": {"Ni–Ni": 3.42, "Si–Si": 3.71}, "lowest_mixture_of_other_formulas": [{"formula": "LaNiSi", "space_group": "P2_13", "share_of_atoms": 0.5, "formation_energy_eV_per_atom": -0.76, "structure_is_from": "Alexandria"}, {"formula": "ScNiSi", "space_group": "Pnma", "share_of_atoms": 0.5, "formation_energy_eV_per_atom": -0.909, "structure_is_from": "the Materials Project"}], "energy_above_that_mixture_meV_per_atom": -5}, "structure": {"cell": {"a": 4.14, "c": 7.088}, "sites": [["La", "1a", 0, 0, 0], ["Sc", "1b", 0, 0, 0.5], ["Ni", "2d", "1/3", "2/3", 0.3271], ["Si", "2d", "1/3", "2/3", 0.7001]], "relaxed_in": "r²SCAN", "before_relaxation": {"source": "a calculated one from the Alexandria database", "space_group": "P-3m1", "cell": {"a": 4.16, "c": 7.08}, "sites": [["La", "1a", 0, 0, 0], ["Sc", "1b", 0, 0, 0.5], ["Ni", "2d", "1/3", "2/3", 0.3231], ["Si", "2d", "1/3", "2/3", 0.7021]]}}, "notes_on_the_results": {"notes": ["The formation energy is relative to double hcp La, hcp Sc (ferromagnetic in r²SCAN, unlike the real metal; the moments lower it by about 40 meV per atom), ferromagnetic fcc Ni and diamond Si.", "The relaxed crystal is itself among the listed phases, one from Alexandria.", "No lower state came from starting with parallel or opposed spins."]}, "run_times": {"relaxation_and_ground_state": ["The learned potential PET-OMat, first guess at the structure, which DFT may not use (6 atoms): 10 s on 4 vCPUs (AMD EPYC).", "r²SCAN single point, 11 runs: from 5 s (6 atoms, 375 k-points, light settings) to 26 s (12 atoms, 225 k-points, spin-polarised, light settings) on 4 vCPUs (AMD EPYC), summing to 2.5 min.", "r²SCAN single point, 2 runs (12 atoms, 250 k-points, spin-polarised, light settings): 15 to 18 s each on 16 vCPUs (AMD EPYC).", "r²SCAN relaxation (6 atoms, 450 k-points, 5 steps): 14 s on 4 vCPUs (AMD EPYC).", "r²SCAN single point with band energies (6 atoms, 450 k-points, bands at 258 k-points): 22 s on 4 vCPUs (AMD EPYC).", "Together these used 22 vCPU-minutes."]}}